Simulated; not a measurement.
{"formula": "ScAg4In", "space_group": "P6/mmm", "property": "Bader charges", "method": {"name": "r²SCAN, with Bader's analysis of the density", "program": "our DFT code", "known_error": "In our tests on over 100 crystals, our DFT code's and VASP's mean charges of an element differed by 0.01 e in the median, and by about 0.3 e at most, in perchlorates, where our DFT code's match a calculation with all the electrons."}, "notes": ["A Bader charge is not an oxidation state: in a salt it's usually smaller, and in an alloy it also counts how the atoms share the space.", "Our own script averages the atoms' charges, and gives any maximum of the density on a bond between two like atoms of a non-metal or metalloid to those atoms.", "Electrons between the atoms, as in an electride, count as an atom's unless the density has a maximum there."], "values": {"mean_charges_e": {"Sc": 1.59, "Ag": -0.4, "In": 0.01}, "mean_basin_volumes_Å3": {"Sc": 12.0, "Ag": 20.4, "In": 21.7}}, "structure": {"cell": {"a": 4.716, "c": 5.989}, "sites": [["Sc", "1a", 0, 0, 0], ["Ag", "4h", "1/3", "2/3", 0.2462], ["In", "1b", 0, 0, 0.5]], "relaxed_in": "r²SCAN", "starting_structure": "a calculated one from the Alexandria database"}, "ground_state": {"method": "r²SCAN", "program": "our DFT code", "energy_above_hull_meV_per_atom": 94, "magnetic_order": "none"}, "notes_on_the_results": {"notes": ["The remaining notes are on the crystal's structure and ground state.", "Another structure of this formula, one built by analogy with a form of ScCu₄In, in space group F-43m, lies 6 meV per atom below the crystal."]}, "run_times": {"this_property": ["Our DFT code, r²SCAN single point with Bader charges (6 atoms, 1,089 k-points): 25 s on 4 vCPUs (Intel Xeon)."]}}